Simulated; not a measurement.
{"formula": "Li4RhGeO6", "space_group": "C2", "property": "altermagnetism and spin splitting", "method": {"name": "r²SCAN", "program": "dft", "known_error": "Its classing of a given order agreed with a second analysis for all 137 antiferromagnets in our tests, so it is as sure as the calculated order and structure."}, "notes": ["These values belong to the calculated collinear order, which may well not be the real one, and another order would have others.", "The remaining notes are on the crystal's structure and ground state.", "r²SCAN can choose the wrong magnetic order, or give one to a crystal that really has none."], "caution": "The crystal's structure or ground state is in some doubt; see the notes after the results.", "structure": {"cell": {"a": 5.076, "b": 8.671, "c": 5.055, "beta": 110.15}, "sites": [["Li", "2a", 0, 0, 0], ["Li", "2a", 0, 0.3198, 0], ["Li", "2a", 0, 0.6478, 0], ["Li", "2b", 0, 0.1517, 0.5], ["Rh", "2b", 0, 0.485, 0.5], ["Ge", "2b", 0, 0.8233, 0.5], ["O", "4c", 0.2224, 0.6622, 0.7273], ["O", "4c", 0.2364, 0.8315, 0.2748], ["O", "4c", 0.2415, 0.9744, 0.7302]], "relaxed_in": "r²SCAN", "starting_structure": "a calculated one from the Open Quantum Materials Database"}, "values": {"is_altermagnet": false, "largest_spin_moment_within_a_sphere_μB": 0.52}, "ground_state": {"method": "r²SCAN", "program": "dft", "energy_above_hull_meV_per_atom": 2, "magnetic_order": "antiferromagnetic", "kind_of_order_is_decided_in_this_method": false}, "notes_on_the_results": {"notes": ["In the calculated order, spins are parallel out to 5.02 Å, and opposed in all of the Rh–Rh pairs at 5.06 Å and in none at 5.08 Å. The real crystal's pattern can be another.", "It isn't an altermagnet, since a translation takes one spin's atoms to the other's, which makes the two spins' bands the same at every k-point. None of the orders that were searched is one.", "The remaining notes are on the crystal's structure and ground state.", "The magnetic order is undecided, since the lowest states are too close to rank with confidence.", "The gap depends on the order: in r²SCAN and on the same k-points, another state, with a net moment of 1.0 μB per formula unit, has no gap.", "Without a U, the gap in r²SCAN of a compound with moments on an open d shell can be several times too narrow.", "The ground state leaves out spin–orbit coupling, which is strong on Rh, and can change or remove the moments, and with them the order and any gap."]}}